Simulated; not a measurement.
{"formula": "TiPt6Zn", "space_group": "P4/mmm", "property": "orbital make-up of the electronic states", "method": {"name": "r²SCAN, with Löwdin's projections of the states", "program": "our DFT code", "known_error": "In our tests on 61 crystals, our DFT code and VASP agreed within 0.05 eV on a centre and 1 point on a share nine times in ten, but another choice of orbitals often changes a share by 10 to 60% of itself, and typically moves a centre by 0.1 eV, or by 0.3 for an early metal's d and 0.7 for a metal's p."}, "notes": ["Our DFT code projects the states on free atoms' orbitals, made orthogonal by Löwdin's method, and our own script averages over energy, so counts and shares are approximate.", "A shell's centre is the mean energy of the middle 80% of its filled states, over all its element's atoms, and its marks are the means around their 10% and 90% points. Its count includes its share of the bonds, so a formally empty shell has one too.", "In our tests against measurement (in arXiv:1505.05245 and arXiv:2007.11150), r²SCAN put the d states of Zn and Cd 1.6 to 3.2 eV too high.", "Energies are from the Fermi level, and states are counted down to −12 eV, or −17 for Ti 3d and Zn 3d. A shell may have gaps between its marks, so its centre is a mean and needn't be a level. Weight in a distant band can pull a mark far out, and the centre too.", "Densities of states are of both spins, and are converged to about 5%, except beside narrow peaks and in dips. Those at the Fermi level are averaged over about 0.1 eV, so beside a steep edge they take in its tail.", "The rest of the states lies in shells that aren't named, such as most elements' outer s, or in no orbital, as between the atoms. Most metals' empty p shells aren't projected on, so their neighbours' counts and shares take in part of that weight.", "These states are calculated without spin–orbit coupling, which would split Pt 5d."], "structure": {"cell": {"a": 3.915, "c": 7.766}, "sites": [["Ti", "1a", 0, 0, 0], ["Pt", "1c", 0.5, 0.5, 0], ["Pt", "1d", 0.5, 0.5, 0.5], ["Pt", "4i", 0, 0.5, 0.2469], ["Zn", "1b", 0, 0, 0.5]], "relaxed_in": "r²SCAN", "starting_structure": "a calculated one from the Alexandria database"}, "values": {"filled_shells": {"Ti 3d": {"electrons_per_atom": 2.8, "centre_eV": -3.04, "lower_mark_eV": -6.1, "upper_mark_eV": -0.7}, "Pt 5d": {"electrons_per_atom": 9.0, "centre_eV": -3.6, "lower_mark_eV": -6.1, "upper_mark_eV": -1.2}, "Zn 3d": {"electrons_per_atom": 10.0, "centre_eV": -7.15, "lower_mark_eV": -7.5, "upper_mark_eV": -5.8}}, "states_at_the_fermi_level_per_eV_per_atom": 0.66, "mean_states_per_eV_per_atom_in_ranges_from_the_fermi_level": {"−1.5 to 0 eV": 0.77, "−0.3 to 0 eV": 0.66, "0 to 0.3 eV": 0.53, "0 to 1.5 eV": 0.56}, "shares_at_the_fermi_level_percent": {"Pt 5d": 87, "Ti 3d": 5, "the rest": 8}, "states_at_the_fermi_level_per_eV_per_atom_of_its_element": {"Ti 3d": 0.27, "Pt 5d": 0.76, "Zn 3d": 0.006}}, "ground_state": {"method": "r²SCAN", "program": "our DFT code", "energy_above_hull_meV_per_atom": 0, "magnetic_order": "none"}, "notes_on_the_results": {"notes": ["Within 1.5 eV of the Fermi level the density of states, per eV and atom and averaged over about 0.1 eV, is highest (1.41) at the upper end of that range. Within 1.5 eV of the Fermi level it is lowest (0.075) at +0.70 eV."]}, "run_times": {"this_property": ["Our DFT code, r²SCAN single point with density of states (8 atoms, 405 k-points, 2,601-point k-mesh for the density of states): 16 s on 16 vCPUs (AMD EPYC)."]}}